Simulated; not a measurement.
{"formula": "LiNbCl6", "space_group": "R-3", "property": "point defect", "of": {"defect": "Ti on Nb's site"}, "method": {"name": "HSE06 supercell at one k-point, with the atoms held where r²SCAN+rVV10 left them after a search in PBEsol, and corrected for its size", "program": "VASP 6.6.1, with our DFT code for the band gap and the permittivities, and pydefect 0.10.1 for the correction"}, "notes": ["Charges from +1 to −1 were calculated, in a supercell of 48 atoms whose images lie 10.9 Å apart. There, at one mean-value k-point, away from Γ, VASP relaxed eleven defect structures with PBEsol, and then, with r²SCAN+rVV10, the best at each charge that the defect held. A relaxation stops, often at its first step in the second functional, once it is predicted to gain under 4 meV more in the first or 8 meV in the second, and that gain is counted. One that runs out of steps may have up to 50 meV left. The size correction (after Kumagai and Oba) uses a static permittivity of 13.7 to 18.7 by axis.", "Where Ti has a partly filled d or f shell, its levels are less sure, since its structures and spins come from semilocal functionals, and a hybrid too can misplace such a shell.", "This Ti has no valence electron left to give once the defect's charge is −1, so at +1 the further holes are on the host's atoms. Only the nearest neighbours are listed, so longer bonds may be left out.", "The remaining notes are on the crystal's structure and ground state.", "The gap of a halide in r²SCAN+rVV10 is typically 25 to 35% too narrow, by our tests."], "caution": "Some of these results are doubtful; see the notes after them.", "values": {"host_band_gap_eV": 3.13, "stable_charges": [1, -1], "transition_levels": [{"charges": "+1/-1", "above_valence_band_eV": 1.09, "below_conduction_band_eV": 2.04}]}, "structure": {"cell": {"a": 6.137, "c": 16.871}, "sites": [["Li", "3a", 0, 0, 0], ["Nb", "3b", 0, 0, 0.5], ["Cl", "18f", 0, 0.3153, 0.5805]], "relaxed_in": "r²SCAN+rVV10", "starting_structure": "a calculated one from the Alexandria database"}, "ground_state": {"method": "r²SCAN+rVV10", "program": "our DFT code", "energy_above_hull_meV_per_atom": 21, "magnetic_order": "none"}, "notes_on_the_results": {"notes": ["The perfect crystal gains by a distortion that a defect or a carrier set off in another calculation, so it is probably unstable at 0 K, and these numbers are for the undistorted form.", "VASP then ran HSE06 on three of the defect's structures and on the perfect cell, with the atoms held. Those are the states that were stable in r²SCAN or might become so, with any other spin that lay lowest in PBEsol but that neither of the two could hold, and the hybrid hasn't tested any other charge. The valence-band top is the perfect cell's highest level, moved by r²SCAN's step from its k-point to the true top, and the gap of 3.1 eV is HSE06's by our DFT code.", "As the Fermi level rises through the gap, the defect's charge goes from +1 to −1. (+1/−1) lies 1.09 eV above the valence-band top and 2.04 eV below the conduction-band bottom. It takes more than one electron at once (negative U), and there the charge 0 lies 0.16 eV higher.", "Counting from the valence-band top, the study from r²SCAN+rVV10's energies, in the same gap, has (+1/0) at 0.93 eV; (0/−1) at 0.94 eV.", "At a charge of −1, it has 6 Cl at 2.35 Å, where Nb had 6 Cl at 2.36 Å. At a charge of +1, it has 4 Cl at 2.17 to 2.27 Å, where Nb had 6 Cl at 2.36 Å (of which 2 Cl are now 2.73 Å away), and lies 0.6 Å off the site, and one Cl atom has moved 1.0 Å off its site, and two Cl have formed a bond of 2.00 Å.", "HSE06 often makes so wide a gap too narrow, by a few tenths of an eV or, in the widest, by over 2 eV, so levels may lie further from one edge or both than is given, and one just inside the true gap may be missed."], "on_the_method": {"known_error": "Only two deep acceptors' levels were checked, which were 0.06 and 0.13 eV deeper than measured."}}, "run_times": {"this_property": ["Our DFT code, r²SCAN single point, 2 runs (8 atoms): 3 s (4×4×4 k-mesh) and 5 s (6×6×6 k-mesh) on 4 vCPUs (Intel Xeon).", "Our DFT code, r²SCAN single point with band energies, 4 runs (8 atoms): from 4 s (4×4×4 k-mesh, bands at 26 k-points) to 5 s (4×4×4 k-mesh, bands at 30 k-points) on 4 vCPUs (Intel Xeon), summing to 18 s.", "Our DFT code, HSE06 single point with band energies (8 atoms, 4×4×4 k-mesh, bands at 3 k-points): 22 s on 16 vCPUs (AMD EPYC).", "Our DFT code, r²SCAN DFPT Γ-point phonons, permittivity and Born charges with their ground state (8 atoms, 98 k-points, further k-points of its own for the field's response): 18 s on 16 vCPUs (AMD EPYC).", "pydefect, finite-size charge corrections, 13 runs: 2 to 3 s each on 4 vCPUs (AMD EPYC), summing to 27 s.", "Its runs, timed or not, include those on the perfect crystal, and the semilocal search for the defect's structures."]}}